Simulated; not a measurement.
{"formula": "BaAg2GaAl", "space_group": "Imm2", "property": "Bader charges", "method": {"name": "r²SCAN, with Bader's analysis of the density", "program": "our DFT code", "known_error": "In our tests on over 100 crystals, our DFT code's and VASP's mean charges of an element differed by 0.01 e in the median, and by about 0.3 e at most, in perchlorates, where our DFT code's match a calculation with all the electrons."}, "notes": ["Sites are numbered by element in the order of the structure's list, and are given only where an element's atoms differ by 0.05 e or more.", "A Bader charge is not an oxidation state: in a salt it's usually smaller, and in an alloy it also counts how the atoms share the space.", "Our own script averages the atoms' charges, and gives any maximum of the density on a bond between two like atoms of a non-metal or metalloid to those atoms.", "Electrons between the atoms, as in an electride, count as an atom's unless the density has a maximum there."], "values": {"mean_charges_e": {"Ba": 1.27, "Ag": -0.59, "Ga": -0.75, "Al": 0.66}, "charges_of_unlike_sites_e": {"Ag1": -0.78, "Ag2": -0.39}, "mean_basin_volumes_Å3": {"Ba": 26.8, "Ag": 24.7, "Ga": 24.6, "Al": 17.2}}, "structure": {"cell": {"a": 4.587, "b": 4.664, "c": 11.045}, "sites": [["Ba", "2a", 0, 0, 0], ["Ag", "2a", 0, 0, 0.3804], ["Ag", "2b", 0, 0.5, 0.7372], ["Ga", "2a", 0, 0, 0.6271], ["Al", "2b", 0, 0.5, 0.2487]], "relaxed_in": "r²SCAN", "starting_structure": "a calculated one from the Alexandria database"}, "ground_state": {"method": "r²SCAN", "program": "our DFT code", "energy_above_hull_meV_per_atom": 56, "magnetic_order": "none"}, "run_times": {"this_property": ["Our DFT code, r²SCAN single point with Bader charges (5 atoms, 864 k-points): 45 s on 4 vCPUs (AMD EPYC)."]}}